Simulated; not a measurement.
{"fragment": "CH3CCHCCH3", "formula": "C5H7", "face": "CoSi₂(110)", "about": "Part of a network of reactions for the thermal atomic layer deposition of CoSi2 on itself. The slab was cut from the crystal at rev-vdW-DF2's lattice (a = 5.349 Å), and is 7.6 Å thick, with its lowest 60% of atoms held and Co and Si outermost. In rev-vdW-DF2 its surface energy is 16% above that of the lowest face that was tried, (111), at chemical potentials midway between those of the film's equilibria with its two neighbouring solids. In rev-vdW-DF2's tests of this slab with Cl, CO and an adatom, a finer k-mesh than the energies' moved an energy of adsorption by up to 0.03 eV (1.8%), a wider cell (where the site was the same) by 0.02 eV (1.3%), and more held layers by 0.03 eV (1.8%), where the percentages are of those energies' mean size.", "method": "Plane-wave PAW DFT. rev-vdW-DF2 made the structures and vibrations, from starts that learned potentials proposed, and r²SCAN+rVV10, optB88-vdW and RPBE are single points on those structures. optB88-vdW is close kin to rev-vdW-DF2, so their agreement shows little, and RPBE has no dispersion, so it binds large fragments too weakly. A star marks what is adsorbed. Each fragment is alone in its cell on a clean face, where a film that grows is crowded and rough. Energies are electronic, with no zero-point energy unless they say so. The slab is Co30Si60, with its lowest 54 atoms held, in a cell of 1.21 nm² by 25 Å, with a dipole correction. Its k-mesh is 2×2 shifted for structures and 3×3 shifted for energies, which are extrapolated from a Gaussian smearing of 0.2 eV. Each energy had a search for lower electronic states. rev-vdW-DF2's also tested for a magnet, and the other methods have spin only where it found one. Free molecules and solids were relaxed in rev-vdW-DF2 too, in cells and meshes of their own, and each method has one cutoff for them and the slab. Atoms count as bonded within 1.22 times the sum of their covalent radii plus 0.1 Å, and hollows of different stacking aren't told apart. Wavenumbers are with the slab held still, so by the reduced mass the stretch of a bond to one of its atoms is too low, by up to about half where that atom is much the lighter.", "search": "The learned potential PET-MAD relaxed 112 starts, which were made by docking it at random sites. It then tried 96 changes to the lowest. Another learned potential relaxed 144 more starts. DFT relaxed 2 of the proposed structures.", "known_errors": ["Against 9 binding energies of H, O and small molecules on Ru, Rh and Ir, derived from measurements, the mean absolute error was 0.33 eV (29% of the mean size) in rev-vdW-DF2, 0.49 (43%) in r²SCAN+rVV10, 0.33 (29%) in optB88-vdW and 0.29 (25%) in RPBE. In rev-vdW-DF2, all of them were too strong. RPBE's error is mostly that of NH₃ and two alkanes, which it binds too weakly or not at all. In rev-vdW-DF2, 7 differences between them of over 0.2 eV (0.61 on average) were 25% off, and 100% had the right sign. So rev-vdW-DF2 missed our pass mark (0.2 eV and 25%, with differences under 50% off and 85% right in sign). Trends between faces are barely tested. No measured case had a halogen, a precursor or a large ligand, or was on Mo or a compound.", "A random 75 early fragments were searched again, about three times as hard and from another seed. In rev-vdW-DF2 that found a state over 0.1 eV lower (3% of a mean formation energy) in 6 of them, by at most 0.8 eV. The larger ones among them had had about 50 to 65 starts on PET-MAD, where later ones have 112."], "first_starts_that_became_something_else_on_PET-MAD": {"CH3CCCCH3* + H*": 6, "cyclo[C(CH3)C(CH3)CH]*": 4}, "formation_energy_eV": {"reaction": "5 CH4(g) → CH3CCHCCH3* + 6.5 H2(g)", "rev-vdW-DF2": 3.38, "r²SCAN+rVV10": 3.66, "optB88-vdW": 3.38, "RPBE": 5.07, "range": "1.69 eV, 44% of their mean size (0.28 eV without RPBE)", "signs": "agree"}, "in_rev-vdW-DF2": {"bonded": "C to 1 Co and 1 Si (×2); C to 1 Co", "bonds_to_the_slab_Å": {"C5–Si(s)": [1.88], "C5–Co(s)": [2.15], "C6–Co(s)": [2.1], "C8–Si(s)": [1.88], "C8–Co(s)": [2.15]}, "own_bonds_Å": {"C1–C5": 1.51, "C5–C6": 1.42, "C6–C8": 1.42, "C8–C9": 1.51}, "bader_charge_e": -1.5, "bader_charges_e": {"C1": 0.02, "C5": -0.77, "C6": -0.09, "C8": -0.77, "C9": 0.02}, "work_function_eV": {"clean": 5.09, "with_it": 4.49}, "d_band_centre_of_the_bonded_atoms_when_clean_eV": -1.17, "largest_move_of_a_slab_atom_Å": 0.37, "wavenumbers_cm-1": "122 135 155 174 187 253 280 295 382 411 457 541 577 889 940 975 997 1001 1060 1137 1251 1257 1348 1351 1409 1415 1420 1423 1430 2909 2910 2968 2968 2981 2985 2986", "poses_and_their_eV_above_it_on_the_structures_mesh": [["C to 1 Co and 1 Si (×2); C to 1 Co", 0.0], ["C to 1 Co (×2); C to 1 Co and 1 Si (×2)", 0.7]], "structure_Å": "C1 0.00 0.00 2.43; H2 0.55 -0.71 3.07; H3 0.75 0.53 1.83; H4 -0.49 0.74 3.08; C5 -1.00 -0.76 1.59; C6 -2.28 -0.93 2.18; H7 -2.47 -0.40 3.13; C8 -3.38 -1.60 1.60; C9 -4.64 -1.65 2.43; H10 -4.71 -0.78 3.10; H11 -4.63 -2.57 3.05; H12 -5.56 -1.69 1.83; Co(s) -2.56 -0.13 0.25; Si(s) -0.65 -1.75 0.04; Si(s) -3.03 -2.60 0.04"}, "run_times": ["a search for a fragment's poses with the learned potential PET-MAD (102 atoms): 866 s on 16 vCPUs (Intel Xeon).", "relaxations with a learned potential, and not DFT (102 atoms): 26 s on one shared H100.", "rev-vdW-DF2 relaxation of a slab, 3 runs (90 to 102 atoms): 25 to 117 s each on 16 vCPUs (AMD EPYC).", "rev-vdW-DF2 single point on a slab, with a search for lower electronic states, 3 runs (90 to 102 atoms): 59 to 777 s each on 16 vCPUs (AMD EPYC, Intel Xeon).", "r²SCAN+rVV10 single point on a slab, with a search for lower electronic states, 2 runs (90 to 102 atoms): 132 to 238 s each on 16 vCPUs (AMD EPYC, Intel Xeon).", "optB88-vdW single point on a slab, with a search for lower electronic states, 2 runs (90 to 102 atoms): 47 to 154 s each on 16 vCPUs (AMD EPYC, Intel Xeon).", "RPBE single point on a slab, with a search for lower electronic states, 2 runs (90 to 102 atoms): 38 to 78 s each on 16 vCPUs (AMD EPYC).", "rev-vdW-DF2 force constants of an adsorbate by finite differences in the DFT code, 2 runs (102 atoms): 498 to 567 s each on 16 vCPUs (AMD EPYC)."]}